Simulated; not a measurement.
{"formula": "AmB4O8", "space_group": "C2/c", "property": "band gap", "method": {"name": "HSE06, without phonons or spin–orbit coupling", "program": "our DFT code", "known_error": "We have no test on such magnets, and in our tests on four magnetic dioxides of actinides HSE06 missed the measured gap by 0.3 eV on average."}, "notes": ["With americium this gap may depend on the code: in our one test, of its diiodide, VASP's was 0.4 eV narrower than our DFT code's.", "HSE06's band edges were sought on its k-mesh, at points where the ground state's bands lie at or near their edges, and where its own levels pointed to a narrower gap. So a place that symmetry doesn't fix is usually taken from those bands, and is only rough.", "HSE06 with spin–orbit coupling isn't set up here for magnets.", "Spin–orbit coupling, which is left out, splits a partly filled f shell, and may change this gap markedly.", "Coordinates of k are in the reciprocal axes of the conventional cell.", "The remaining notes are on the crystal's structure and ground state.", "Nearly all the compounds of Am from which the hull is built are copies of like elements' compounds, so a missing competing phase is likelier than usual.", "A partly filled 5f shell has several states in r²SCAN, and a calculation can end in one that is up to 0.1 eV per atom above the lowest, with another gap and another ranking of the magnetic orders. In our tests against measurement, r²SCAN bound trivalent americium too weakly, by about 0.8 eV for each Am atom, and tetravalent by 0.4. So it can make americium divalent where it really isn't.", "r²SCAN puts the filled 5f levels of americium too high and the empty ones too low, so the real gap may be much wider than r²SCAN's, as it was by 1.5 to 2 eV in our tests of three dioxides.", "The ground state's two gaps alone don't show whether spin–orbit coupling has inverted the bands.", "r²SCAN can choose the wrong magnetic order, or give one to a crystal that really has none."], "caution": "The crystal's structure or ground state is in some doubt; see the notes after the results.", "values": {"band_gap_eV": 1.86, "gap_type": "direct", "valence_top_at": "near k = (1, 0.23, 0)", "conduction_bottom_at": "near k = (1, 0.23, 0)", "least_direct_gap_eV": 1.86, "band_gap_with_spin_orbit_eV": null}, "structure": {"cell": {"a": 15.791, "b": 4.232, "c": 7.263, "beta": 113.63}, "sites": [["Am", "4e", 0, 0.1501, 0.25], ["B", "8f", 0.1404, 0.3096, 0.9984], ["B", "8f", 0.1947, 0.2004, 0.7053], ["O", "8f", 0.0518, 0.2232, 1.0011], ["O", "8f", 0.1317, 0.1959, 0.8039], ["O", "8f", 0.1538, 0.3542, 0.5138], ["O", "8f", 0.2167, 0.1409, 0.1691]], "relaxed_in": "r²SCAN", "starting_structure": "a guess, made by putting other elements into another crystal's structure, with its cell estimated from like compounds, by learned potentials and a fit to DFT's volumes"}, "ground_state": {"method": "r²SCAN", "program": "our DFT code", "energy_above_hull_meV_per_atom": 16, "band_gap_eV": 0.54, "band_gap_with_spin_orbit_eV": 0.28, "magnetic_order": "ferromagnetic", "kind_of_order_is_decided_in_this_method": false}, "notes_on_the_results": {"notes": ["Both edges belong to the majority spin.", "The conduction bands are as low at the zone-boundary point k = (1, 0, 0), to within 0.01 eV.", "The remaining notes are on the crystal's structure and ground state.", "The ground state's moments on americium are the spins alone, without the orbital moments that spin–orbit coupling brings. The real moments on americium, and their order, may be quite different, or they may vanish.", "The magnetic order is undecided, since the lowest states are too close to rank with confidence.", "The gap depends on the order: in r²SCAN and on the same k-points, another state, with opposed spins and no net moment, has a gap that is 0.06 eV wider."]}, "run_times": {"this_property": ["Our DFT code, HSE06 single point with band energies, 2 runs (26 atoms, 36 k-points, bands at 7 k-points, spin-polarised): 4.4 to 6.2 min each on 16 vCPUs.", "Our DFT code, PBEsol+U single point, 2 runs (26 atoms, 12 k-points, spin-polarised): 27 to 35 s each on 4 vCPUs (Intel Xeon).", "Our DFT code, PBEsol+U search for the lowest filling of the orbitals (26 atoms, 12 k-points, spin-polarised, light settings): 1.8 min on 4 vCPUs (Intel Xeon).", "Together these used 3.0 vCPU-hours."]}}